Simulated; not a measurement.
{"property": "core-level binding energies and their shifts (XPS)", "surface": "bare Cu(100)", "species": "O3 (ozone), after a reaction on the surface. It is split into O (bonded to the surface's Cu) and O2 (bonded to the surface's Cu). Within the adsorbate 1 O–O bond opened.", "structure_from": "r²SCAN+rVV10 in our DFT code relaxed it, after a search with a learned potential. That search was for the whole adsorbate and met this product on the way, so other products may lie lower, and the barrier to it wasn't calculated. In that functional it lies at -5.79 eV from the clean slab and the free adsorbate.", "series": ["Core levels of the products of the adsorption of oxidants on bare Cu(100), changing the oxidant", "Core levels of the products of the adsorption of O3 on bare Cu, changing the face"], "slab": "The slab was cut from the bulk crystal, with 4 atomic layers. The lowest 2 are held at the bulk's places. Here its cell has 64 Cu and 3 O in all, on 1.01 nm², which makes 0.99 of the added species per nm².", "definition": "A binding energy is the energy that takes one electron out of that atom's core shell, with the other electrons relaxed and the nuclei held, as in the main line of an X-ray photoelectron spectrum (XPS). It counts from the Fermi level. For a shift from a gas, the clean face's work function is added. A shift is this line less the other, so that a positive one is a higher binding energy. Its initial-state part is the change in the depth of the shell's Kohn–Sham level without a hole, and its final-state part is the rest, which is negative where the hole is better screened. Satellites, multiplets and vibrations are left out.", "method": "Plane-wave PAW DFT in VASP 6.6.1, in r²SCAN, RPBE and PBEsol, all on that one structure, with a cutoff of 450 eV, real-space projectors, Gaussian smearing of 0.15 eV, a shifted 4×4 mesh, and the Coulomb kernel cut off across the vacuum. The PAW files are Cu and O. Each energy is the difference of two self-consistent total energies, with and without the hole (ΔSCF). The hole is spherical and has no spin, and the rest of the core is frozen. The runs have no spin. The electron goes to the Fermi level. Our own classical correction, for a charge and its mirror image with the calculated dipole, takes out the repulsion of the hole's periodic images. Charges are Bader's, from critic2, and count the hole's own. They're only a rough guide to a shift, since a hole makes its atom's basin swell, and the border between two atoms of one element moves easily. So a species' gain of Bader electrons overstates what the hole draws from the slab, most of all where its atom is bonded to the surface. A bond here is a distance within about 0.4 Å of the sum of two covalent radii.", "scale": "The calculation gives only differences, so each functional is made to match one measured line of each element, which no shift depends on: O 1s at 539.9 eV in H2O gas (as given by Ozaki et al., 2016); Cu 2p3/2 at 932.7 eV from the Fermi level in copper (as given by the X-Ray Data Booklet).", "known_errors": "Our lab check was on faces of metals, clean and with atoms or small molecules. r²SCAN missed 19 measured shifts of the substrate's own top atoms by 0.07 eV on average, or 20% of their mean size (RPBE by 0.06 eV and PBEsol by 0.06 eV), and by 0.1 at most, and had the right sign in 15 of the 15 of 0.2 eV or more. It missed 34 binding energies by 0.20 eV on average, or 0.05% (RPBE by 0.26 eV and PBEsol by 0.27 eV), and by 0.7 at most. In a change of those from one species or surface to another it missed by 0.29 eV, or 23% of the changes' mean size. That met our own marks. On the molecules by which we chose the PAW files, r²SCAN's shifts differed on average from those of all-electron PySCF, whose whole core relaxes, by 0.03 eV for O (2%; 8 molecules; 0.05 eV in the final-state part alone) and 0.09 eV for Cu (16%; 3 molecules; 0.10 eV in the final-state part alone). In tests on Al, Cu or Ru, a line moved by 0.02 eV on average and 0.07 at most with the holes twice as far apart, at the same coverage (6 holes, in PBEsol); by 0.01 eV on average and 0.02 at most with a finer k-mesh (6 holes, in PBEsol); by 0.04 eV on average and 0.14 at most with a cutoff of 600 eV and exact projectors (6 holes, in r²SCAN). At the top of a tall species the holes' distance moved one by 0.11 eV. No thicker slab of a metal was tested. No shift of a surface species from a free molecule was checked against measurements, and such a one also has the error of the face's vacuum level. The lines are for this coverage, and include the field of the species in the other cells. In three PBEsol tests outside metals, a quarter of the coverage moved a line by 0.14 to 0.37 eV, or 14 to 27% of the species' change to the vacuum level. A line also depends on its structure: bonds 0.02 Å shorter moved one molecule's Hf 4f by 0.22 eV.", "substrate": {"about": "Its own lines are of a hole in a supercell of 64 atoms of the bulk crystal, at the slab's calculated lattice. The scales' crystals have lattices of their own, so even a pure metal's line can differ a little from the one that sets its scale.", "binding_energy_eV": {"Cu 2p3/2": {"r²SCAN": 932.8, "RPBE": 932.81, "PBEsol": 932.81}}, "clean_face's_work_function_eV": {"r²SCAN": 4.59, "RPBE": 4.37, "PBEsol": 4.68}, "work_function_with_the_species_in_r²SCAN_eV": 5.15}, "lines": [{"line": "O 1s", "atom": "O1", "which_is": "O, bonded to 4 Cu of the surface", "atoms_like_it_with_itself": 1, "bond_lengths_ang": {"surface Cu": [1.91, 1.91, 2.02, 2.02]}, "height_over_the_clean_face's_outermost_heavy_atom_ang": 0.8, "binding_energy_eV": {"r²SCAN": 528.98, "RPBE": 529.12, "PBEsol": 529.35}, "shifts": [{"from": "free O3's O bonded to O", "eV": {"r²SCAN": -8.18, "RPBE": -8.09, "PBEsol": -7.74}, "initial-state_part_in_r²SCAN_eV": -3.04, "final-state_part_in_r²SCAN_eV": -5.14}], "in_r²SCAN": {"bader_charge_without_and_with_the_hole_e": [-1.03, -0.75], "species'_gain_of_bader_electrons_with_the_hole": 0.75, "correction_for_the_hole's_images_already_included_eV": 0.0}}, {"line": "O 1s", "atom": "O2", "which_is": "O in O2, bonded to O, and to 2 Cu of the surface", "atoms_like_it_with_itself": 2, "bond_lengths_ang": {"O": [1.48], "surface Cu": [1.91, 2.0]}, "height_over_the_clean_face's_outermost_heavy_atom_ang": 1.4, "binding_energy_eV": {"r²SCAN": 530.27, "RPBE": 530.36, "PBEsol": 530.56}, "shifts": [{"from": "free O3's O bonded to O", "eV": {"r²SCAN": -6.89, "RPBE": -6.84, "PBEsol": -6.54}, "initial-state_part_in_r²SCAN_eV": -2.12, "final-state_part_in_r²SCAN_eV": -4.77}], "in_r²SCAN": {"bader_charge_without_and_with_the_hole_e": [-0.54, -0.4], "species'_gain_of_bader_electrons_with_the_hole": 0.78, "correction_for_the_hole's_images_already_included_eV": 0.0}}, {"line": "Cu 2p3/2", "atom": "Cu3", "which_is": "surface Cu bonded to 8 Cu, and to 2 O of the species", "atoms_like_it_with_itself": 2, "bond_lengths_ang": {"Cu": "2.49 to 2.66", "species O": [2.0, 2.02]}, "height_over_the_clean_face's_outermost_heavy_atom_ang": 0.1, "binding_energy_eV": {"r²SCAN": 932.02, "RPBE": 932.05, "PBEsol": 932.08}, "shifts": [{"from": "the substrate's own line", "eV": {"r²SCAN": -0.79, "RPBE": -0.76, "PBEsol": -0.73}, "initial-state_part_in_r²SCAN_eV": -0.61, "final-state_part_in_r²SCAN_eV": -0.18}], "in_r²SCAN": {"bader_charge_without_and_with_the_hole_e": [0.42, 0.89], "correction_for_the_hole's_images_already_included_eV": 0.0}}, {"line": "Cu 2p3/2", "atom": "Cu4", "which_is": "surface Cu bonded to 8 Cu, and to O of the species", "atoms_like_it_with_itself": 4, "bond_lengths_ang": {"Cu": "2.45 to 2.62", "species O": [1.91]}, "height_over_the_clean_face's_outermost_heavy_atom_ang": 0.1, "binding_energy_eV": {"r²SCAN": 932.29, "RPBE": 932.32, "PBEsol": 932.32}, "shifts": [{"from": "the substrate's own line", "eV": {"r²SCAN": -0.52, "RPBE": -0.49, "PBEsol": -0.49}, "initial-state_part_in_r²SCAN_eV": -0.44, "final-state_part_in_r²SCAN_eV": -0.08}], "in_r²SCAN": {"bader_charge_without_and_with_the_hole_e": [0.24, 0.71], "correction_for_the_hole's_images_already_included_eV": 0.0}}], "agreement_of_the_functionals": {"shifts_whose_sign_they_agree_on": 4, "shifts_whose_sign_they_disagree_on": 0, "their_mean_span": "0.22 eV, or 5% of the shifts' mean size"}, "clean_face's_top_atoms'_binding_energies_in_r²SCAN_eV": ["Cu bonded to 8 Cu, 0.0 Å deep: 932.43", "Cu bonded to 12 Cu, 1.7 Å deep: 932.76"], "structure": {"about": "In Å, with z along the outward normal. The atoms with lines are numbered, and the rest of the species and the slab's nearest atoms follow.", "cell_ang": [[10.07, 0.0, 0.0], [0.0, 10.07, 0.0], [0.0, 0.0, 17.0]], "atoms": ["O1 0.00 0.00 0.00", "O2 2.79 -0.74 0.64", "Cu3 1.38 1.33 -0.65", "Cu4 -1.18 -1.31 -0.73", "O 2.79 0.74 0.64", "Cu 4.00 -1.31 -0.73", "Cu 4.00 1.31 -0.73", "Cu -1.18 1.31 -0.73", "Cu 1.38 -1.33 -0.65", "Cu -3.63 -1.27 -0.83", "Cu -2.36 -2.52 -2.53", "Cu 1.41 3.81 -0.81", "Cu -1.11 -3.79 -0.80", "Cu 0.16 2.50 -2.51", "Cu 0.16 -2.50 -2.51", "Cu 2.65 2.49 -2.50", "Cu -2.36 0.00 -2.54", "Cu 0.17 0.00 -2.56", "Cu 2.66 0.00 -2.54", "Cu -3.62 -3.77 -0.79", "Cu -1.11 -6.28 -0.80", "Cu 3.93 3.81 -0.80", "Cu 6.44 1.27 -0.83", "Cu 3.93 6.26 -0.80", "Cu -1.11 -1.26 -4.33"]}, "run_times": ["the ground state of a slab in VASP, in PBEsol and then RPBE and then r²SCAN (67 atoms): 1,040 s on 16 vCPUs (AMD EPYC).", "a core hole of a slab in VASP, in PBEsol and then RPBE and then r²SCAN, 4 runs (67 atoms): 1,099 to 1,477 s each on 16 vCPUs (AMD EPYC, Intel Xeon)."]}